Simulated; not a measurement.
{"formula": "NbNiB2", "space_group": "Pnma", "property": "electric field gradients and quadrupole couplings", "method": {"name": "r²SCAN", "program": "our DFT code", "known_error": "In our tests on 74 crystals, 83 quadrupole couplings of various elements lay typically 10% from the measured ones, and within 25% four times in five, though small ones can be far off."}, "notes": ["The gradients are for atoms at rest. Vzz is the tensor's principal value of largest size. A coupling is the size of eQVzz/h, for the isotope's tabulated quadrupole moment Q (Stone, IAEA, INDC(NDS)-0833, 2021). A site's number counts its element's sites in the structure's order.", "The gradient at Ni is less sure than the known error says. In our repeats of gradients over 0.3 × 10²¹ V/m² that passed our other checks, our DFT code's and VASP's sizes differed by over a quarter at 17 of 48 sites of Ni and 12 of 44 of Ir, against 4% of all others.", "The remaining notes are on the crystal's structure and ground state.", "A crystal with this formula and space group has been made, but this one began from another, predicted structure, and needn't have the same arrangement of atoms."], "caution": "Some of these results are doubtful; see the notes after them.", "values": {"sites": {"Nb": {"Vzz_1e21_V_per_m2": 2.6, "asymmetry": 0.08, "isotope": "93Nb", "quadrupole_coupling_size_MHz": 20.1, "highest_NQR_line_MHz": 3.35}, "Ni": {"Vzz_1e21_V_per_m2": -0.65, "asymmetry": 0.28, "isotope": "61Ni", "quadrupole_coupling_size_MHz": 2.54, "highest_NQR_line_MHz": 1.29}, "B1": {"Vzz_1e21_V_per_m2": -0.26, "asymmetry": 0.54, "Vzz_axis": "at 28° to its shortest bond (to B)", "isotope": "11B", "quadrupole_coupling_size_MHz": 0.255, "highest_NQR_line_MHz": 0.134}, "B2": {"Vzz_1e21_V_per_m2": -0.35, "asymmetry": 0.92, "Vzz_axis": "at 37° to its shortest bond (to B)", "isotope": "11B", "quadrupole_coupling_size_MHz": 0.342, "highest_NQR_line_MHz": 0.194}}}, "structure": {"cell": {"a": 5.398, "b": 3.238, "c": 8.796}, "sites": [["Nb", "4c", 0.1309, 0.25, 0.144], ["Ni", "4c", 0.1427, 0.25, 0.4427], ["B", "4c", 0.0301, 0.25, 0.6693], ["B", "4c", 0.2012, 0.25, 0.8363]], "relaxed_in": "r²SCAN", "starting_structure": "a calculated one from the Alexandria database"}, "ground_state": {"method": "r²SCAN", "program": "our DFT code", "energy_above_hull_meV_per_atom": 11, "magnetic_order": "none"}, "notes_on_the_results": {"notes": ["By Löwdin's projections, B1's p orbital along the axis of Vzz holds 0.88 electrons, and the two across it 0.93 each on average; B2's p orbital along the axis of Vzz holds 0.88 electrons, and the two across it 0.92 each on average. These counts move charge from anions to cations, so they compare only between sites with like neighbours, and to about 0.03 electron. In our tests an imbalance of under 0.2 electron followed the gradient poorly.", "At Nb and Ni, a coarser mesh of k-points may change the gradient by up to a quarter, or by 0.04 × 10²¹ V/m² where it is small.", "Where the asymmetry is near 1, Vzz's sign and axis say little.", "The remaining notes are on the crystal's structure and ground state.", "The crystal lies 11 meV per atom above another structure of this formula, one from the Materials Project in space group Pnma too but with its atoms arranged differently."]}, "run_times": {"this_property": ["Our DFT code, r²SCAN single point with electric field gradients, 2 runs (16 atoms): 10 s (616 k-points) and 12 s (1,260 k-points) on 16 vCPUs (AMD EPYC).", "Our DFT code, r²SCAN single point (16 atoms, 616 k-points): 9 s on 16 vCPUs (AMD EPYC).", "Together these used 8.3 vCPU-minutes."]}}